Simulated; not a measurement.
{"formula": "BaW6O18", "space_group": "P6mm", "property": "Bader charges", "method": {"name": "r²SCAN+U (U = 3 eV on W), with Bader's analysis of the density", "program": "our DFT code", "known_error": "In our tests on over 100 crystals, our DFT code's and VASP's mean charges of an element differed by 0.01 e in the median, and by about 0.3 e at most, in perchlorates, where our DFT code's match a calculation with all the electrons."}, "notes": ["Sites are numbered by element in the order of the structure's list, and are given only where an element's atoms differ by 0.05 e or more.", "A Bader charge is not an oxidation state: in a salt it's usually smaller, and in an alloy it also counts how the atoms share the space.", "Our own script averages the atoms' charges, and gives any maximum of the density on a bond between two like atoms of a non-metal or metalloid to those atoms.", "Electrons between the atoms, as in an electride, count as an atom's unless the density has a maximum there.", "The values leave out spin–orbit coupling.", "The remaining notes are on the crystal's structure and ground state.", "r²SCAN+U can choose the wrong magnetic order, or give one to a crystal that really has none."], "caution": "The crystal's structure or ground state is in some doubt; see the notes after the results.", "values": {"mean_charges_e": {"Ba": 1.77, "W": 3.18, "O": -1.16}, "charges_of_unlike_sites_e": {"O1": -1.11, "O2": -1.15, "O3": -1.19, "O4": -1.15}, "mean_basin_volumes_Å3": {"Ba": 29.1, "W": 8.8, "O": 14.4}}, "structure": {"cell": {"a": 7.391, "c": 7.604}, "sites": [["Ba", "1a", 0, 0, 0.0181], ["W", "3c", 0.5, 0, 0.1784], ["W", "3c", 0.5, 0, 0.6771], ["O", "3c", 0.5, 0, 0.4253], ["O", "3c", 0.5, 0, 0.9281], ["O", "6e", 0.2086, 0.7914, 0.1731], ["O", "6e", 0.2121, 0.7879, 0.6793]], "relaxed_in": "r²SCAN+U (U = 3 eV on W)", "starting_structure": "a calculated one from the Materials Project"}, "ground_state": {"method": "r²SCAN+U", "program": "our DFT code", "energy_above_hull_meV_per_atom": 18, "magnetic_order": "ferromagnetic", "kind_of_order_is_decided_in_this_method": false}, "notes_on_the_results": {"notes": ["The basins leave out 5% of the cell, where the density is under 0.001 electrons per bohr³.", "The remaining notes are on the crystal's structure and ground state.", "Another structure of this formula, one from the Materials Project in space group C2/m, lies 17 meV per atom below the crystal.", "The magnetic order is undecided, since the lowest states are too close to rank with confidence.", "The ground state's Fermi level lies about 1.2 eV above a gap of about 1.1 eV, with 2 electrons between them for every 25 atoms.", "The crystal comes out as a metal with its U, which suits insulators: a U favours moments, and an order of charges or orbitals that would open a gap can be missed."]}, "run_times": {"this_property": ["Our DFT code, r²SCAN+U single point with Bader charges (25 atoms, 7×7×7 k-mesh, spin-polarised): 2.5 min on 16 vCPUs (Intel Xeon)."]}}